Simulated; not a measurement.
{"formula": "CuCrTaO6", "space_group": "P4_2nm", "property": "relaxed structure and formation energy", "method": {"name": "r²SCAN+U (U = 1 eV on Cr)", "program": "dft", "known_error": "On oxides and halides with a U in our tests, it missed measured formation enthalpies by 0.03 eV per atom and volumes by 1% on average. Its competing phases and elements may have used any of our builds. Put on one zero, their energies agreed within 0.13 meV per atom in nine of ten, but about one magnetic run in fifty ended in another state."}, "notes": ["A learned potential took the relaxation's first steps, and DFT finished it. No distortion of lower symmetry was looked for, except any that an order of spins or orbitals brings, so the crystal may be unstable against one.", "The values with spin–orbit coupling rest on a further run, with no atom moved and the spins started along c. All the others leave it out.", "The hull is built from a list of measured and predicted phases of these elements, in the same method. Most of those were relaxed by a learned potential and then loosely by DFT, which in a few left the potential's cell as it was.", "The energies of the metals with a U, and of O₂, F₂ and Cl₂, each have a shift that is fitted to measured formation enthalpies.", "A label such as O1 counts that element's sites, in the structure's order.", "The formation energy is relative to fcc Cu, Cr's fitted energy, bcc Ta and O₂'s fitted energy.", "Our list of phases has no other structure of this formula, so none was compared.", "r²SCAN binds monovalent Cu in oxides too weakly against divalent Cu and the metal, by about 0.1 eV for each Cu atom in our test against measurement. So it makes Cu₂O unstable against CuO and Cu, though the real one is stable.", "r²SCAN+U can choose the wrong magnetic order, or give one to a crystal that really has none."], "caution": "Some of these results are doubtful; see the notes after them.", "values": {"formation_energy_eV_per_atom": -2.062, "energy_above_hull_meV_per_atom": 75, "band_gap_eV": 0.22, "gap_is_direct": false, "least_direct_gap_eV": 0.25, "density_g_per_cm3": 7.04, "volume_Å3_per_atom": 10.29, "magnetic_order": "ferrimagnetic", "kind_of_order_is_decided_in_this_method": true, "net_moment_μB_per_formula_unit": 0.0, "formation_energy_with_spin_orbit_eV_per_atom": -2.061, "band_gap_with_spin_orbit_eV": 0.22, "dimensions_of_bonding": 3, "is_polar": true, "nearest_neighbours_Å": {"Cr–O": 1.87, "Cu–O": 1.95, "Ta–O": 1.95}, "neighbours": {"Cu": "6 O (2 at 1.95, 2 at 2.00 and 2 at 2.03 Å) [CuO₆ octahedron, angles 77 to 100°]", "Cr": "6 O (2 at 1.87, 2 at 1.90 and 2 at 1.93 Å) [CrO₆ octahedron, angles 82 to 98°]", "Ta": "6 O (2 at 1.95, 2 at 1.97 and 2 at 2.01 Å) [TaO₆ octahedron, angles 81 to 98°]", "O1": "1 Cr at 1.93 Å, 1 Ta at 1.95 Å and 1 Cu at 1.95 Å", "O2": "1 Cr at 1.90 Å, 1 Ta at 1.97 Å and 1 Cu at 2.00 Å", "O3": "1 Cr at 1.87 Å, 1 Ta at 2.01 Å and 1 Cu at 2.03 Å"}, "shortest_distances_of_other_pairs_Å": {"Cr–Ta": 2.95, "Cu–Cr": 2.99, "Cu–Ta": 3.01}, "lowest_mixture_of_other_formulas": [{"formula": "Ta2O5", "space_group": "C2/c", "share_of_atoms": 0.389, "formation_energy_eV_per_atom": -3.196, "structure_is_by_analogy": true}, {"formula": "CuCrO4", "space_group": "Cmcm", "share_of_atoms": 0.333, "formation_energy_eV_per_atom": -1.363, "structure_is_from": "the Materials Project"}, {"formula": "CrO2", "space_group": "P4_2/mnm", "share_of_atoms": 0.167, "formation_energy_eV_per_atom": -2.077, "structure_is_from": "the Materials Project"}, {"formula": "CuO", "space_group": "C2/c", "share_of_atoms": 0.111, "formation_energy_eV_per_atom": -0.845, "structure_is_from": "the Materials Project"}], "energy_above_that_mixture_meV_per_atom": 75}, "structure": {"cell": {"a": 4.549, "c": 8.952}, "sites": [["Cu", "2a", 0, 0, 0], ["Cr", "2a", 0, 0, 0.3343], ["Ta", "2a", 0, 0, 0.6635], ["O", "4c", 0.1962, 0.1962, 0.4976], ["O", "4c", 0.1942, 0.1942, 0.1742], ["O", "4c", 0.2092, 0.2092, 0.8299]], "relaxed_in": "r²SCAN+U (U = 1 eV on Cr)", "before_relaxation": {"source": "a calculated one from the Alexandria database", "space_group": "P4_2nm", "cell": {"a": 4.621, "c": 9.073}, "sites": [["Cu", "2a", 0, 0, 0], ["Cr", "2a", 0, 0, 0.334], ["Ta", "2a", 0, 0, 0.6638], ["O", "4c", 0.1951, 0.1951, 0.4986], ["O", "4c", 0.1956, 0.1956, 0.1744], ["O", "4c", 0.2081, 0.2081, 0.8284]]}}, "notes_on_the_results": {"notes": ["Through its 6 O, Cu shares edges with 1 Cr and 1 Ta, and corners with 4 Cr and 4 Ta. Through its 6 O, Cr shares edges with 1 Cu and 1 Ta, and corners with 4 Cu and 4 Ta. Through its 6 O, Ta shares edges with 1 Cu and 1 Cr, and corners with 4 Cu and 4 Cr.", "Occupations of the d shells' natural orbitals, out of 1 for each spin, with U = 1 eV on Cr: Cr, majority 0.94, 0.92, 0.45, 0.40, 0.38 and minority 0.33, 0.32, 0.20, 0.16, 0.12.", "The electrons with a U may settle in several states, and this is the lowest that a search found in this cell.", "The band gap is indirect, from Z to Γ. Both edges of the gap belong to the spin of the negative moments. The least direct gap within one spin lies at Γ.", "Spin–orbit coupling changes the gap by at most a third, and on average narrows the direct gaps by under a third of the least one, so the bands are taken not to be inverted by it.", "The crystal has moments on Cu, which has no U, and in our tests on such compounds so narrow a gap in r²SCAN+U was typically a seventh of HSE06's."]}, "run_times": {"relaxation_and_ground_state": ["The learned potential PET-OMat, first guess at the structure, which DFT may not use (18 atoms): 16 s on 4 vCPUs (AMD EPYC).", "r²SCAN+U single point, 16 runs (18 atoms): from 11 s (36 k-points, spin-polarised, light settings) to 54 s (75 k-points, spin-polarised) on 4 vCPUs (AMD EPYC), summing to 6.9 min.", "r²SCAN+U single point, 17 runs (spin-polarised): from 12 s (18 atoms, 150 k-points, light settings) to 43 s (36 atoms, 72 k-points, light settings) on 16 vCPUs (AMD EPYC), summing to 6.5 min.", "r²SCAN+U search for the lowest filling of the orbitals, 2 runs (18 atoms, 18 k-points, spin-polarised, light settings): 19 to 85 s each on 4 vCPUs (AMD EPYC).", "r²SCAN+U relaxation, 4 runs (18 atoms): from 18 s (100 k-points, spin-polarised, 7 steps) to 29 s (192 k-points, 8 steps) on 16 vCPUs (AMD EPYC), summing to 98 s.", "r²SCAN+U single point with band energies (18 atoms, 192 k-points, bands at 73 k-points, spin-polarised): 25 s on 16 vCPUs (AMD EPYC).", "r²SCAN+U single point with band energies, 2 runs (18 atoms, spin-polarised): 26 s (64 k-points, bands at 15 k-points) and 34 s (192 k-points, bands at 6 k-points) on 4 vCPUs (AMD EPYC).", "r²SCAN+U+SOC single point with band energies, 2 runs (18 atoms, 64 k-points): 17 s (bands at 15 k-points) and 30 s (with a search for the band edges over many further k-points) on 16 vCPUs (AMD EPYC).", "Together these used 3.2 vCPU-hours."]}}